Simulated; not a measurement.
{"formula": "Sb2S3", "space_group": "P2_1/m", "property": "surface energy and band edges", "of": {"face": "(0 1 1)", "termination": "2 Sb, with S at 0.74 Å beneath it as cut"}, "method": {"name": "r²SCAN+rVV10 on a slab, with HSE06 for the band edges that are marked so", "program": "dft", "known_error": "In our tests on ten faces, ionisation energies were on average 0.4 eV off in HSE06 and 0.8 in r²SCAN, and up to 1.1 and 1.7 too low (MgO), and seven faces' affinities 0.3 and 0.4 eV off on average, and up to 0.9 and 1.2; the surface energy is untested."}, "notes": ["Layers, chains or molecules can stay where the learned potential left them, with forces under the limit, so the outer atoms' moves are unsure.", "The cut breaks 11.0 Sb–S (2.70 to 2.79 Å) bonds per nm², for the two new faces together.", "The slab is bare and stoichiometric. A learned potential (PET-OMat) chose its cut and starting positions, from which r²SCAN+rVV10 relaxed it, with its middle held. A reconstruction may have been missed.", "The values leave out spin–orbit coupling.", "The remaining notes are on the crystal's structure and ground state.", "Without spin–orbit coupling, a narrow gap in r²SCAN+rVV10 of a compound of Sb, Te, Hg or Tl can be too wide as well as too narrow."], "caution": "The crystal's structure or ground state is in some doubt; see the notes after the results.", "structure": {"cell": {"a": 7.884, "b": 3.828, "c": 8.368, "beta": 93.94}, "sites": [["Sb", "2e", 0.0416, 0.25, 0.199], ["Sb", "2e", 0.597, 0.25, 0.3232], ["S", "2e", 0.1519, 0.25, 0.6528], ["S", "2e", 0.6405, 0.25, 0.6173], ["S", "2e", 0.8145, 0.25, 0.975]], "relaxed_in": "r²SCAN+rVV10", "starting_structure": "a calculated one from the Alexandria database", "slab": {"atoms": 60, "thickness_A": 20.9, "surface_cell": {"a": 7.88, "b": 9.2, "gamma": 93.6}}}, "values": {"surface_energy_J_per_m2": 0.28, "ionisation_energy_eV": 4.87, "electron_affinity_eV": 3.79, "ionisation_energy_hse06_eV": 5.04, "electron_affinity_hse06_eV": 3.59, "gap_at_face_eV": 1.07, "tensile_surface_stress_averaged_over_directions_N_per_m": -0.1, "outer_atoms_move_out_from_slab_middle_A": {"Sb": -0.27}}, "ground_state": {"method": "r²SCAN+rVV10", "program": "dft", "energy_above_hull_meV_per_atom": 56, "magnetic_order": "none"}, "notes_on_the_results": {"notes": ["Another cut of this face gives 0.29 J/m².", "The remaining notes are on the crystal's structure and ground state.", "The crystal lies 56 meV per atom above another structure of this formula, one from the Materials Project in space group Pnma, whose strongest bonds, judged by their lengths, form chains."]}, "run_times": {"this_property": ["The learned potential PET-OMat, first guess at the structure, which DFT may not use (10 atoms): 9 s on 4 vCPUs (Intel Xeon).", "The learned potential PET-OMat, screening and relaxations of candidate slabs, 3 runs (at most 128 atoms): from 57 s (1 face) to 4.0 min (13 faces) on 16 vCPUs (AMD EPYC), summing to 6.1 min.", "r²SCAN+rVV10 relaxation in a fixed cell, 8 runs (cell with vacuum): from 26 s (30 atoms, 10 k-points, 7 steps) to 64 s (70 atoms, 4 k-points, 9 steps) on 16 vCPUs (AMD EPYC), summing to 5.3 min.", "r²SCAN+rVV10 single point, 12 runs (cell with vacuum): from 11 s (30 atoms, 12 k-points) to 39 s (70 atoms, 6 k-points) on 16 vCPUs, summing to 4.3 min.", "r²SCAN+rVV10 single point, 3 runs (10 atoms): from 7 s (60 k-points) to 10 s (63 k-points) on 4 vCPUs (AMD EPYC), summing to 27 s.", "r²SCAN+rVV10 single point with band energies, 4 runs (cell with vacuum): from 31 s (40 atoms, 12 k-points, bands at 21 k-points) to 68 s (70 atoms, 6 k-points, bands at 14 k-points) on 16 vCPUs (AMD EPYC), summing to 3.4 min.", "r²SCAN+rVV10 single point with band energies, 2 runs (10 atoms, bands at 1 k-point): 7 s (36 k-points) and 9 s (72 k-points) on 4 vCPUs (AMD EPYC).", "HSE06 single point with band energies (10 atoms, 72 k-points, bands at 7 k-points): 25 s on 16 vCPUs (AMD EPYC).", "HSE06 single point, 4 runs (cell with vacuum): from 5.9 min (30 atoms, 8 k-points) to 89 min (50 atoms, 4 k-points) on 16 vCPUs (AMD EPYC), summing to 2.3 h.", "Together these used 41 vCPU-hours.", "These runs were for 4 cuts of its faces together."]}}